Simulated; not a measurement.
{"formula": "Ca2VO3(AsO4)", "space_group": "Cm", "property": "relaxed structure and formation energy", "method": {"name": "r²SCAN", "program": "dft", "known_error": "On oxides and halides in our tests, it missed measured formation enthalpies by 0.07 eV per atom and volumes by 1% on average. Its competing phases and elements may have used any of our builds. Put on one zero, their energies agreed within 0.13 meV per atom in nine of ten, but about one magnetic run in fifty ended in another state."}, "notes": ["The hull is built from a list of measured and predicted phases of these elements, in the same method. Most of those were relaxed by a learned potential and then loosely by DFT, which in a few left the potential's cell as it was.", "In our tests the cohesive energies of 22 transition metals missed by 0.4 eV per atom on average, and a compound carries its elements' errors in proportion.", "A label such as O1 counts that element's sites, in the structure's order.", "The formation energy is relative to fcc Ca, bcc V, black As (not its usual form) and O₂ molecules.", "Our list of phases has no other structure of this formula, so none was compared.", "In our tests on thirteen oxides of pentavalent V, the gap in r²SCAN was from 13% narrower than the measured one to 30% wider, and more often wider."], "structure": {"cell": {"a": 7.16, "b": 9.282, "c": 4.926, "beta": 101.98}, "sites": [["Ca", "4b", 0, 0.1941, 0], ["V", "2a", 0.281, 0, 0.5876], ["As", "2a", 0.731, 0, 0.408], ["O", "2a", 0.1169, 0, 0.2874], ["O", "2a", 0.5083, 0, 0.4936], ["O", "2a", 0.8846, 0, 0.713], ["O", "4b", 0.2392, 0.3496, 0.2229], ["O", "4b", 0.2633, 0.1491, 0.777]], "relaxed_in": "r²SCAN", "before_relaxation": {"source": "a calculated one from the Open Quantum Materials Database", "space_group": "Cm", "cell": {"a": 7.109, "b": 9.123, "c": 4.869, "beta": 101.18}, "sites": [["Ca", "4b", 0, 0.199, 0], ["V", "2a", 0.277, 0, 0.5897], ["As", "2a", 0.737, 0, 0.4192], ["O", "2a", 0.1263, 0, 0.272], ["O", "2a", 0.5214, 0, 0.5406], ["O", "2a", 0.9059, 0, 0.7162], ["O", "4b", 0.241, 0.3455, 0.2262], ["O", "4b", 0.2563, 0.156, 0.7745]]}}, "values": {"formation_energy_eV_per_atom": -2.652, "energy_above_hull_meV_per_atom": 0, "cohesive_energy_eV_per_atom": 5.52, "band_gap_eV": 3.97, "gap_is_direct": false, "least_direct_gap_eV": 4.08, "density_g_per_cm3": 3.3, "volume_Å3_per_atom": 14.56, "magnetic_order": "none", "dimensions_of_bonding": 3, "is_polar": true, "nearest_neighbours_Å": {"As–O": 1.67, "V–O": 1.69, "Ca–O": 2.33}, "neighbours": {"Ca": "6 O at 2.33 to 2.41 Å", "V": "4 O (3 at 1.69 and 1 at 1.78 Å) [VO₄ tetrahedron]", "As": "4 O (3 at 1.67 and 1 at 1.73 Å) [AsO₄ tetrahedron, angles 104 to 114°]", "O1 and O5": "1 V at 1.69 Å and 2 Ca at 2.33 to 2.41 Å", "O2": "1 As at 1.73 Å and 1 V at 1.78 Å (As–O–V 179°)", "O3 and O4": "1 As at 1.67 Å and 2 Ca at 2.33 to 2.39 Å"}, "shortest_distances_of_other_pairs_Å": {"Ca–Ca": 3.6, "Ca–V": 3.62}, "lowest_mixture_of_other_formulas": [{"formula": "Ca2V2O7", "space_group": "P-1", "share_of_atoms": 0.5, "formation_energy_eV_per_atom": -3.016, "structure_is_from": "the Materials Project"}, {"formula": "Ca2As2O7", "space_group": "P-1", "share_of_atoms": 0.5, "formation_energy_eV_per_atom": -2.277, "structure_is_by_analogy": true}], "energy_above_that_mixture_meV_per_atom": -5}, "notes_on_the_results": {"notes": ["DFT reaches this structure both by itself and after a learned potential has taken the relaxation's first steps. No distortion of lower symmetry was looked for, except any that an order of spins or orbitals brings, so the crystal may be unstable against one.", "Through its 6 O, Ca shares edges with 3 Ca, and corners with 3 V and 3 As. Through its 4 O, V shares corners with 6 Ca and 1 As. Through its 4 O, As shares corners with 6 Ca and 1 V.", "No moments survive from a start with parallel spins.", "The band gap is indirect, from the zone-boundary point k = (0, 0, 0.5) to a point near k = (0.25, 0, −0.12). The least direct gap lies at Γ. Here k is in the reciprocal axes of the conventional cell."]}, "run_times": {"relaxation_and_ground_state": ["The learned potential PET-OMat, first guess at the structure, which DFT may not use (11 atoms): 9 s on 4 vCPUs (AMD EPYC).", "r²SCAN single point, 3 runs (11 atoms): from 24 s (60 k-points, spin-polarised) to 28 s (256 k-points) on 4 vCPUs (AMD EPYC), summing to 78 s.", "r²SCAN relaxation, 2 runs (11 atoms, 6 steps): 13 s (48 k-points) and 21 s (60 k-points) on 4 vCPUs (AMD EPYC).", "r²SCAN single point with band energies (11 atoms, 60 k-points, bands at 130 k-points): 13 s on 16 vCPUs (AMD EPYC).", "r²SCAN single point with band energies, 2 runs (11 atoms, 60 k-points): 10 s (bands at 10 k-points) and 16 s (bands at 30 k-points) on 4 vCPUs (AMD EPYC).", "Together these used 13 vCPU-minutes."]}}